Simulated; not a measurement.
{"step": "IrI3* → IrI2* + I*", "face": "IrSi(011)", "about": "Part of a network of reactions for the thermal atomic layer deposition of IrSi on itself. The slab was cut from the crystal at rev-vdW-DF2's lattice (a = 5.556, b = 3.295, c = 6.265 Å), and is 7.4 Å thick, with its lowest 50% of atoms held and Si outermost. In rev-vdW-DF2 it had the lowest surface energy, by only 1 to 3%, of 38 endings of 9 low-index faces that aren't polar, each in its smallest cell, at chemical potentials midway between those of the film's equilibria with its two neighbouring solids. In rev-vdW-DF2's tests of this slab with Cl, CO and an adatom, a finer k-mesh than the energies' moved an energy of adsorption by up to 0.03 eV (1.6%), and more held layers by 0.07 eV (4.1%), where the percentages are of those energies' mean size.", "method": "Plane-wave PAW DFT in our DFT code. rev-vdW-DF2 made the structures and vibrations, from starts that learned potentials proposed, and r²SCAN+rVV10, optB88-vdW and RPBE are single points on those structures. optB88-vdW is close kin to rev-vdW-DF2, so their agreement shows little, and RPBE has no dispersion, so it binds large fragments too weakly. A star marks what is adsorbed. Each fragment is alone in its cell on a clean face, where a film that grows is crowded and rough. Energies are electronic, with no zero-point energy unless they say so. The slab is Ir48Si48, with its lowest 48 atoms held, in a cell of 1.57 nm² by 25 Å, with a dipole correction. Its k-mesh is 2×2 shifted for structures and 2×2 shifted for energies, which are extrapolated from a Gaussian smearing of 0.2 eV. Each energy had a search for lower electronic states. rev-vdW-DF2's also tested for a magnet, and the other methods have spin only where it found one. Wavenumbers are with the slab held still, so by the reduced mass the stretch of a bond to one of its atoms is too low, by up to about half where that atom is much the lighter. Reactants and products are each at their lowest found, and apart, from runs that aren't among those timed here. Atoms count as bonded within 1.22 times the sum of their covalent radii plus 0.1 Å, and hollows of different stacking aren't told apart.", "search": "The learned potential PET-MAD began 18 scans and 40 guesses with the bonds half made, and refined the lowest, which it also tried at 24 other places. Another learned potential climbed from 32 copies of the lowest tops. DFT tried 3 of the lowest paths, and a lower one may exist. Moves between sites and conformers are taken to be faster than the step. One calculator jumped between all these structures, which is the likely cause of any warning on its trajectory's energy.", "known_errors": ["Against 15 barriers of small molecules on Ru, Rh, Ir and NiAl, derived from measurements (three are those of functionals that match molecular beams, one of them RPBE), the mean absolute error was 0.41 eV (46% of the mean size) in rev-vdW-DF2, 0.50 (55%) in r²SCAN+rVV10, 0.35 (39%) in optB88-vdW and 0.16 (18%) in RPBE. On average rev-vdW-DF2 put the 7 from the gas 0.56 eV (77%) too low, the 5 splittings on the surface 0.29 eV (31%) too low and the 3 recombinations 0.28 eV (22%) too high. In rev-vdW-DF2, 29 differences between them of over 0.2 eV (0.87 on average) were 58% off, and 86% had the right sign. So rev-vdW-DF2 missed our pass mark (0.2 eV and 25%, with differences under 50% off and 85% right in sign). RPBE met it. Trends between faces are barely tested. No measured case had a halogen, a precursor or a large ligand, or was on Mo or a silicide.", "In all 26 whole reactions that were checked against tabulated enthalpies (of metal halides, carbonyls and RuO₄), all four methods put the way from the gaseous precursor to the film too far uphill, by a mean 1.6 to 1.9 eV a molecule (47% to 57% of the mean size). Their spread doesn't show this error, and how it's shared among the steps is unknown.", "A random 162 steps were searched again on PET-MAD alone, about three times as hard and from another seed. In rev-vdW-DF2 its top was over 0.1 eV lower (about 14% of a typical barrier) in 24, and that much higher in 11. Only 10 of the lower ones were converged saddles that lead to the products, and those were at most 0.5 eV lower.", "As a test of the program alone, VASP made r²SCAN+rVV10 single points on the same structures for 1099 steps of smaller fragments without spin. Its barriers differed from our DFT code's by a mean 0.004 eV (0.6% of their mean size), and by at most 0.03."], "outcome": "The top is a saddle that was converged on DFT's forces, with a negative curvature along its mode. DFT relaxations from its two sides gave the structures before and after it. Those could stop at 0.05 eV/Å, so either may be a shelf and no true minimum.", "top_above_the_reactants_eV": {"r²SCAN+rVV10": 0.34, "optB88-vdW": 0.34, "RPBE": 0.25}, "reaction_energy_eV": {"rev-vdW-DF2": -0.44, "r²SCAN+rVV10": -0.46, "optB88-vdW": -0.51, "RPBE": -0.55, "range": "0.11 eV, 22% of their mean size (0.07 eV without RPBE)", "signs": "agree"}, "rates": {"about": "By transition-state theory, at kT/h over the highest in free energy of the top and the two sides, with no tunnelling, diffusion or count of equivalent paths. Where two fragments meet, a constant is per site, and is to be multiplied by both coverages. The adsorbate's atoms vibrate harmonically on a rigid slab, with imaginary modes and those under 50 cm⁻¹ raised to that, which understates the entropy of what is loosely bound.", "°C": [200, 300, 400], "forward": {"rev-vdW-DF2_zero_point_change_to_the_top_eV": 0.0, "rev-vdW-DF2_prefactor_over_the_top_at_300_°C_per_s": "1.4e+12", "log10_rate_constant_per_s": {"rev-vdW-DF2": [8.2, 8.9, 9.4], "r²SCAN+rVV10": [8.5, 9.1, 9.6], "optB88-vdW": [8.5, 9.2, 9.6], "RPBE": [9.5, 10.0, 10.3], "range": [1.3, 1.1, 0.9], "range_without_RPBE": [0.3, 0.3, 0.2]}}, "backward": {"rev-vdW-DF2_zero_point_change_to_the_top_eV": 0.0, "rev-vdW-DF2_prefactor_over_the_top_at_300_°C_per_s": "1.2e+12", "log10_rate_constant_per_s": {"rev-vdW-DF2": [3.5, 5.0, 6.1], "r²SCAN+rVV10": [3.5, 5.0, 6.1], "optB88-vdW": [3.1, 4.6, 5.7], "RPBE": [3.7, 5.2, 6.2], "range": [0.6, 0.6, 0.5], "range_without_RPBE": [0.4, 0.4, 0.4]}}}, "in_rev-vdW-DF2": {"apart": {"IrI3*": "Ir to 3 Ir and 2 Si; I to 1 Si (×2); I to 1 Ir", "IrI2*": "Ir to 4 Ir and 2 Si; I to 1 Ir (×2)", "I*": "I to 1 Si"}, "along_the_path": {"before": {"eV_against_the_top_on_the_structures_mesh": -0.04, "parting_Ir1–I2_Å": 2.94, "bonded": "Ir to 2 Ir and 2 Si; I to 1 Ir and 1 Si; I to 1 Ir"}, "top": {"eV_against_the_top_on_the_structures_mesh": 0.0, "parting_Ir1–I2_Å": 3.26, "bonded": "Ir to 2 Ir and 2 Si; I to 1 Ir (×2)"}, "after": {"eV_against_the_top_on_the_structures_mesh": -0.55, "parting_Ir1–I2_Å": 5.48, "bonded": "Ir to 2 Ir and 2 Si; I to 1 Si; I to 1 Ir"}}, "at_the_top": {"bonds_to_the_slab_Å": {"Ir1–Si(s)": [2.3, 2.38], "Ir1–Ir(s)": [2.72, 2.95], "I2–Ir(s)": [2.86], "I3–Ir(s)": [2.8]}, "own_bonds_Å": {"Ir1–I3": 2.63, "Ir1–I4": 2.6}, "bader_charge_e": -1.09, "bader_charges_e": {"Ir1": -0.66, "I2": -0.21, "I3": -0.03, "I4": -0.2}, "work_function_eV": {"clean": 4.95, "with_it": 5.39}, "d_band_centre_of_the_bonded_atoms_when_clean_eV": -2.13, "largest_move_of_a_slab_atom_Å": 0.27, "wavenumbers_cm-1": "27i 17 21 33 58 69 92 96 108 130 162 189", "structure_Å": "Ir1 0.00 0.00 1.53; I2 2.55 1.91 2.18; I3 1.72 -1.89 2.12; I4 -1.58 0.63 3.50; Ir(s) 0.80 -0.28 -1.06; Ir(s) -1.80 0.73 -0.69; Si(s) 0.18 1.92 0.13; Si(s) -1.11 -1.46 0.14; Ir(s) 2.50 2.17 -0.67; Ir(s) 2.90 -2.18 -0.40"}}, "run_times": ["a search for a fragment's poses with the learned potential PET-MAD (100 atoms): 740 s on 16 vCPUs (Intel Xeon).", "a search for a step's saddles with the learned potential PET-MAD (100 atoms): 379 s on 16 vCPUs (AMD EPYC).", "rev-vdW-DF2 search for a saddle and its ends in our DFT code, with the learned potential PET-MAD choosing the steps, 2 runs (100 atoms): 812 to 3,906 s each on 16 vCPUs (Intel Xeon).", "rev-vdW-DF2 relaxation of a slab in our DFT code (96 atoms): 55 s on 16 vCPUs (AMD EPYC).", "rev-vdW-DF2 single point on a slab in our DFT code, with a search for lower electronic states, 3 runs (96 to 100 atoms): 29 to 592 s each on 16 vCPUs (AMD EPYC, Intel Xeon).", "r²SCAN+rVV10 single point on a slab in our DFT code, with a search for lower electronic states, 2 runs (96 to 100 atoms): 116 to 141 s each on 16 vCPUs (AMD EPYC).", "optB88-vdW single point on a slab in our DFT code, with a search for lower electronic states, 2 runs (96 to 100 atoms): 31 to 45 s each on 16 vCPUs (AMD EPYC).", "RPBE single point on a slab in our DFT code, with a search for lower electronic states, 2 runs (96 to 100 atoms): 21 to 50 s each on 16 vCPUs (AMD EPYC, Intel Xeon).", "searches for saddles and their ends with a learned potential, and not DFT (100 atoms): 18 s on one shared H100.", "rev-vdW-DF2 force constants of an adsorbate by finite differences in our DFT code (100 atoms): 1,312 s on 16 vCPUs (Intel Xeon)."]}